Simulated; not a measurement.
{"formula": "Ti2GeC", "space_group": "P6_3/mmc", "property": "relaxed structure and ground state", "method": {"name": "MS2", "program": "VASP 6.6.1", "in_general": "The crystal is relaxed with density functional theory in VASP, a plane-wave PAW code, using MS2, a meta-GGA functional, with spin. DFT starts from a learned potential's guess (PET-MAD or PET-OMat) where that lies near the starting structure, and from the starting structure too where the guess goes far. A few collinear magnetic orders are tried wherever a moment survives, and the relaxation keeps the starting symmetry unless such an order lowers it. All this is at 0 K, for perfectly ordered crystals, without zero-point energy, spin–orbit coupling, a Hubbard U or long-range dispersion forces. VASP gives the energies, forces and stresses, and our own optimiser moves the atoms and the cell, with the stress corrected for the finite cutoff. In our tests, runs on one structure settled in states up to 0.17 eV per atom apart, and volumes were up to 8% too small."}, "structure": {"cell": {"a": 3.069, "c": 12.882}, "sites": [["Ti", "4f", "1/3", "2/3", 0.5898], ["Ge", "2c", "1/3", "2/3", 0.25], ["C", "2a", 0, 0, 0]], "relaxed_in": "MS2", "starting_structure": "a calculated one from the Materials Project", "before_relaxation": {"space_group": "P6_3/mmc", "cell": {"a": 3.087, "c": 12.916}, "sites": [["Ti", "4f", "1/3", "2/3", 0.5893], ["Ge", "2c", "1/3", "2/3", 0.25], ["C", "2a", 0, 0, 0]]}}, "values": {"volume_Å3_per_atom": 13.14, "density_g_per_cm3": 5.7, "formation_energy_eV_per_atom": -0.881, "band_gap_eV": 0.0, "magnetic_order": "none"}, "notes_on_the_results": {"notes": ["Relaxed Ti₂GeC: space group P6_3/mmc, 8 atoms in the primitive cell, 13.14 Å³ per atom, 5.70 g/cm³", "Neighbours: Ti has 3 C at 2.12 Å, 3 Ge at 2.72 Å and 9 Ti (3 at 2.92 and 6 at 3.07 Å). Ge has 6 Ti at 2.72 Å and 6 Ge at 3.07 Å [anticuboctahedron]. C has 6 Ti at 2.12 Å [CTi₆ octahedron].", "Formation energy: −0.881 eV per atom, from hcp Ti (space group P6_3/mmc), Ge (space group Fd-3m) and graphite (space group P6_3/mmc).", "Magnetism: no moments. No lower state came from starting with parallel spins.", "Band gap (MS2): none, so it is a metal. The density of states at the Fermi level, averaged over about 0.1 eV, is 0.43 per eV per atom."]}, "run_times": {"this_calculation": ["VASP, MS2 single point, 4 runs (8 atoms): from 3.1 min (300 k-points, light settings) to 7.2 min (300 k-points, spin-polarised, light settings) on 4 vCPUs (AMD EPYC), summing to 21 min.", "The learned potential PET-OMat, finite-difference Hessian to precondition DFT's relaxation, 2 runs (8 atoms): 9 s each on 4 vCPUs (AMD EPYC).", "VASP, MS2 relaxation, 2 runs (8 atoms): 4.2 min (507 k-points, 3 steps) and 4.6 min (300 k-points, 4 steps) on 16 vCPUs.", "VASP, MS2 single point with band energies (8 atoms, 507 k-points, bands at 114 k-points): 3.6 min on 16 vCPUs (Intel Xeon).", "Together these used 4.7 vCPU-hours."]}}